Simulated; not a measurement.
{"subject": "A step of wet etching: the Si–Cl bond of SiH(SiH₃)₂–Cl, attacked in water by water, helped by HF, with 3 further water molecules", "context": "The cluster is a free molecule that stands for one site of silicon after a halogen's etch, with no lattice to hold it. The etchant is met in dilute HF. Clusters and etchants are crossed systematically, so this needn't be a workable etch, and one step's rate isn't a film's etch rate.", "cluster_smiles": "[SiH3][SiH:1]([SiH3])[Cl:2]", "etchant_smiles": "[OH2:3].F", "numbered_atoms": "1 is the centre, 2 leaves it, and 3 or an atom like it attacks. Protons on N, O, S and halogens are free to move, so the names are of the starting forms.", "total_charge": 0, "method": {"search": "A learned potential (OrbMol-v2), with a correction for the solvent that we fitted to DFT, searched at random for the complexes, intermediates and saddles, with protons passing directly or by way of the other molecules. It kept only paths on which the named etchant breaks the named bond, though a water may bind the centre too, and which leave the cluster's other bonds whole. So an attack by another of the molecules, on another bond or on a capping group may be faster. Most of that search ran on a quicker network that we taught to copy the potential, which then refined the lowest. All structures are closed shells, so no path by way of radicals, or of the solid's own electrons and holes, was searched.", "structures_and_vibrations": "B3LYP-D4 in PySCF, in a C-PCM continuum of water with SMD's radii (but at least 2 Å for metals), then converged the lowest candidates, followed each saddle downhill to both its ends by relaxations in short steps, and gave the vibrations, by differences of its forces. Its basis is def2-SVP on H to F, and def2-TZVP on heavier atoms without the main groups' f functions, with diffuse functions on N, chalcogens and halogens. Every structure, vibration and energy here is from DFT or beyond. ", "energies": "Final energies are single points by PySCF, in the def2-TZVPD basis with density fitting, in SMD's continuum of water at 25 °C, with SMD18's radii for Br and I and at least 2 Å for each metal. Elements past Kr have def2's scalar-relativistic core potentials, and there is no other relativity, no spin–orbit coupling and no counterpoise correction. The second continuum is C-PCM, with 1.2 times the van der Waals radii (1.32 Å for H, and at least 2.4 Å for metals) and no surface tensions. The values in a vacuum are on the same structures. There most ions with two or more negative charges don't bind their last electrons, which only the basis holds in. CCSD(T) is a composite estimate of its basis limit in a vacuum, with ωB97M-V's solvation energy added: Hartree–Fock in quadruple zeta, MP2's correlation extrapolated from triple and quadruple zeta (both by PySCF), and Psi4's DLPNO-CCSD(T) less its local MP2 in triple zeta, with its normal cut-offs, but for a tight one on pairs and looser ones on triples. The bases are jun-cc-pV(n+d)Z for H, B to F and Al to Cl, cc-pwCVnZ for the d block, and aug-cc-pwCVnZ less its highest diffuse shell for the heavier p block, with core potentials from Cu on. The d block's outer cores and the heavier p block's d shells are correlated, and other cores are frozen. On 14 small reactions of ours, the local approximation was 0.014 eV (0.6% of their mean size) from canonical CCSD(T) on average, and at most 0.04 eV (3%), and bound every complex a little too weakly.", "charges_and_bond_orders": "Charges, Wiberg's bond orders (both in intrinsic atomic orbitals) and frontier levels are ωB97M-V's in SMD. Atoms are numbered by their lines in that point's own structure, and angles are in degrees.", "free_energies": "A free energy adds to each method's energy the zero-point and thermal terms of a rigid rotor and harmonic oscillator, with Grimme's free-rotor entropy for soft modes, at 1 mol/L. Each state is the lowest arrangement that was found for it, with no symmetry number or entropy of conformers, so values are for one bond. Changes of conformer and of hydrogen bonds, the moves of protons away from an intermediate's centre or within the reactants' and products' complexes, and a metal's uptake of water are all taken to be fast.", "barriers_and_rates": "The barrier is the largest rise in free energy along the path, from the separate reactants, their complex, or any intermediate that is reached before that rise's top. B3LYP-D4, with estimated thermal terms, judges which minima off the path are so reached. But where such a minimum seemed deep enough to raise the barrier, and its way in lay within about 30 kJ/mol of that top, ωB97M-V at 25 °C settles it for all methods. Every method's barrier is along the path that is lowest by ωB97M-V, which needn't be its own lowest. Rates are Eyring's, with no tunnelling or recrossing. The continuum is that of pure water at 25 °C at every temperature, which is a rough stand-in for a hot or concentrated bath, and its own entropy is counted in the energy. Bringing molecules together costs a gas's entropy here, so a barrier from the separate reactants probably grows too fast with temperature, by roughly 15 kJ/mol in 100 K, and these rates give no reliable activation energy."}, "known_errors": "These calculations missed their check against measurements, in every method. On 31 measured rates of molecules in water, ωB97M-V's barriers are 13 kJ/mol (17%) off on average, which is over a hundredfold in rate. It orders 49 of 53 clearly different pairs of molecules' rates rightly, but its differences are about as far off as the measured ones are large. Against 19 etch rates of Si, Ge and their compounds, each taken as one site's barrier, it's 27 kJ/mol (30%) off, and orders only 16 of 21 clear pairs rightly, so it doesn't predict selectivities. Its 22 activation energies are 30 kJ/mol (51%) too low on average. No molecule tested an oxidation, fluoride's attack on Si, or any bond of Si or Ge but Si–O, and nothing tested HfO₂, ZrO₂, a low-k film or any III–V compound but AlN. Water's own path also runs in such a bath, so a barrier above water's doesn't mean that this etchant slows the step. In our own tests, three new searches in place of the one, with an earlier and less thorough way of following them up, moved 102 barriers by 4 kJ/mol (6%) on average, 13 of them by over 10, and by at most 26. Converging and vibrating the structures again in a triple-zeta basis on every atom moved 21 smaller cases' barriers by 1.2 kJ/mol (1.4%) on average, and by at most 4. The forces leave out the grid's response. Adding it, on a finer grid, moved 34 structures' free energies by 0.3 kJ/mol on average (0.4% of a typical barrier), and by at most 3.", "separate_reactants": {"about": "The zero of every level is the cluster alone at 1 mol/L, and the etchant together with its waters at 1 mol/L, each in the continuum.", "cluster": {"centre": "Si2", "centre's_charge": 0.42, "centre's_neighbours": [{"atoms": "Si2–Cl4", "group": "Cl, which leaves", "length_ang": 2.118, "bond_order": 0.83, "charge": -0.38, "hydrogen_bonds_accepted": 0}, {"atoms": "Si2–Si1", "group": "SiH₃", "length_ang": 2.347, "bond_order": 0.98, "charge": 0.41, "angle_from_the_leaving_atom": 107}, {"atoms": "Si2–Si3", "group": "SiH₃", "length_ang": 2.347, "bond_order": 0.98, "charge": 0.41, "angle_from_the_leaving_atom": 107}, {"atoms": "Si2–H8", "group": "H", "length_ang": 1.485, "bond_order": 0.93, "charge": -0.12, "angle_from_the_leaving_atom": 106}], "highest_filled_eV": -9.65, "lowest_empty_eV": 0.705}, "etchant_with_its_waters": {"molecules": "HF + 4 H₂O", "highest_filled_eV": -11.544, "imaginary_modes_counted_as_real_per_cm": ["13i"]}}, "mechanism": "associative: the centre takes a new group, and the bond breaks afterwards", "lowest_path_found": [{"point": "the reactants' complex", "molecules": "Si₃H₇Cl + HF + 4 H₂O", "free_energy_at_25_C_kJ_per_mol": {"ωB97M-V": 30.8, "PBE0-D3(BJ)": 33.0, "r²SCAN-D4": 32.7, "LC-ωPBE-D3(BJ)": 32.3, "CCSD(T)": 37.1, "ωB97M-V in C-PCM": 36.7}, "energy_without_thermal_terms_by_ωB97M-V_kJ_per_mol": -30.1, "centre": "Si2", "centre's_charge": 0.43, "centre's_neighbours": [{"atoms": "Si2–Cl4", "group": "Cl, which leaves", "length_ang": 2.157, "bond_order": 0.76, "charge": -0.43, "hydrogen_bonds_accepted": 0}, {"atoms": "Si2–Si1", "group": "SiH₃", "length_ang": 2.348, "bond_order": 0.98, "charge": 0.41, "angle_from_the_leaving_atom": 105}, {"atoms": "Si2–Si3", "group": "SiH₃", "length_ang": 2.347, "bond_order": 0.98, "charge": 0.41, "angle_from_the_leaving_atom": 104}, {"atoms": "Si2–H13", "group": "H", "length_ang": 1.478, "bond_order": 0.93, "charge": -0.12, "angle_from_the_leaving_atom": 101}]}, {"point": "held point 1", "what": "No lower saddle was found for this part, in which Si2–O9 forms. In its place this is the structure relaxed with Si2–O9 held apart, from which DFT falls to the bonded side when it's let go.", "force_left_on_that_bond_eV_per_ang": 0.08, "free_energy_at_25_C_kJ_per_mol": {"ωB97M-V": 35.1, "PBE0-D3(BJ)": 38.9, "r²SCAN-D4": 37.6, "LC-ωPBE-D3(BJ)": 36.7, "CCSD(T)": 38.0, "ωB97M-V in C-PCM": 42.1}, "energy_without_thermal_terms_by_ωB97M-V_kJ_per_mol": -19.3, "centre": "Si2", "centre's_charge": 0.42, "centre's_neighbours": [{"atoms": "Si2–Cl4", "group": "Cl, which leaves", "length_ang": 2.128, "bond_order": 0.82, "charge": -0.39, "hydrogen_bonds_accepted": 0}, {"atoms": "Si2–Si1", "group": "SiH₃", "length_ang": 2.353, "bond_order": 0.97, "charge": 0.41, "angle_from_the_leaving_atom": 107}, {"atoms": "Si2–Si3", "group": "SiH₃", "length_ang": 2.348, "bond_order": 0.98, "charge": 0.39, "angle_from_the_leaving_atom": 105}, {"atoms": "Si2–O9", "group": "OH₂", "length_ang": 3.367, "bond_order": 0, "charge": -0.83, "hydrogen_bonds_accepted": 0, "angle_from_the_leaving_atom": 167}, {"atoms": "Si2–H13", "group": "H", "length_ang": 1.481, "bond_order": 0.93, "charge": -0.11, "angle_from_the_leaving_atom": 104}]}, {"point": "intermediate 1", "what": "an adduct", "molecules": "Si₃H₉OCl + HF + 3 H₂O", "free_energy_at_25_C_kJ_per_mol": {"ωB97M-V": 29.7, "PBE0-D3(BJ)": 32.8, "r²SCAN-D4": 32.3, "LC-ωPBE-D3(BJ)": 33.5, "CCSD(T)": 38.9, "ωB97M-V in C-PCM": 33.2}, "energy_without_thermal_terms_by_ωB97M-V_kJ_per_mol": -33.1, "centre": "Si2", "centre's_charge": 0.52, "centre's_neighbours": [{"atoms": "Si2–Cl4", "group": "Cl, which leaves", "length_ang": 2.456, "bond_order": 0.43, "charge": -0.63, "hydrogen_bonds_accepted": 0}, {"atoms": "Si2–Si1", "group": "SiH₃", "length_ang": 2.341, "bond_order": 0.98, "charge": 0.39, "angle_from_the_leaving_atom": 86}, {"atoms": "Si2–Si3", "group": "SiH₃", "length_ang": 2.339, "bond_order": 0.98, "charge": 0.4, "angle_from_the_leaving_atom": 86}, {"atoms": "Si2–O5", "group": "OH₂", "length_ang": 1.935, "bond_order": 0.39, "charge": -0.72, "hydrogen_bonds_accepted": 0, "angle_from_the_leaving_atom": 176}, {"atoms": "Si2–H13", "group": "H", "length_ang": 1.475, "bond_order": 0.93, "charge": -0.12, "angle_from_the_leaving_atom": 88}]}, {"point": "saddle 1", "what": "Between the two ends of its descents, Si2–Cl4 breaks, H19 moves from F6 to O5, H23 moves from O8 to O9 and H24 moves from O9 to F6.", "unstable_mode_per_cm": "468i", "that_mode_mostly_changes": ["O8–H23", "O9–H23"], "free_energy_at_25_C_kJ_per_mol": {"ωB97M-V": 33.2, "PBE0-D3(BJ)": 31.0, "r²SCAN-D4": 26.5, "LC-ωPBE-D3(BJ)": 33.1, "CCSD(T)": 48.9, "ωB97M-V in C-PCM": 40.2}, "energy_without_thermal_terms_by_ωB97M-V_kJ_per_mol": -19.7, "centre": "Si2", "centre's_charge": 0.57, "centre's_neighbours": [{"atoms": "Si2–Cl4", "group": "Cl, which leaves", "length_ang": 2.774, "bond_order": 0.23, "charge": -0.68, "hydrogen_bonds_accepted": 1}, {"atoms": "Si2–Si1", "group": "SiH₃", "length_ang": 2.34, "bond_order": 0.98, "charge": 0.4, "angle_from_the_leaving_atom": 80}, {"atoms": "Si2–Si3", "group": "SiH₃", "length_ang": 2.341, "bond_order": 0.98, "charge": 0.38, "angle_from_the_leaving_atom": 79}, {"atoms": "Si2–O8", "group": "OH", "length_ang": 1.795, "bond_order": 0.53, "charge": -0.78, "hydrogen_bonds_accepted": 1, "angle_from_the_leaving_atom": 176}, {"atoms": "Si2–H13", "group": "H", "length_ang": 1.474, "bond_order": 0.94, "charge": -0.12, "angle_from_the_leaving_atom": 81}], "other_changing_bonds": [{"atoms": "O5–H19", "length_ang": 1.269, "bond_order": 0.36}, {"atoms": "F6–H19", "length_ang": 1.091, "bond_order": 0.46}, {"atoms": "F6–H24", "length_ang": 1.562, "bond_order": 0.14}, {"atoms": "O8–H23", "length_ang": 1.224, "bond_order": 0.4}, {"atoms": "O9–H23", "length_ang": 1.19, "bond_order": 0.43}]}, {"point": "the products' complex", "molecules": "Si₃H₈O + Cl⁻ + H₃O⁺ + HF + 2 H₂O", "free_energy_at_25_C_kJ_per_mol": {"ωB97M-V": 21.3, "PBE0-D3(BJ)": 15.2, "r²SCAN-D4": 8.9, "LC-ωPBE-D3(BJ)": 22.6, "CCSD(T)": 28.8, "ωB97M-V in C-PCM": 28.3}, "energy_without_thermal_terms_by_ωB97M-V_kJ_per_mol": -42.5, "centre": "Si2", "centre's_charge": 0.66, "centre's_neighbours": [{"atoms": "Si2–Cl4", "group": "Cl, which leaves", "length_ang": 4.029, "bond_order": 0, "charge": -0.71, "hydrogen_bonds_accepted": 3}, {"atoms": "Si2–Si1", "group": "SiH₃", "length_ang": 2.348, "bond_order": 0.98, "charge": 0.38}, {"atoms": "Si2–Si3", "group": "SiH₃", "length_ang": 2.355, "bond_order": 0.97, "charge": 0.35}, {"atoms": "Si2–O8", "group": "OH", "length_ang": 1.687, "bond_order": 0.71, "charge": -0.86, "hydrogen_bonds_accepted": 1}, {"atoms": "Si2–H13", "group": "H", "length_ang": 1.49, "bond_order": 0.91, "charge": -0.15}]}], "barrier": {"at_25_C_kJ_per_mol": {"ωB97M-V": 35.1, "PBE0-D3(BJ)": 38.9, "r²SCAN-D4": 37.6, "LC-ωPBE-D3(BJ)": 36.7, "CCSD(T)": 48.9, "ωB97M-V in C-PCM": 42.1}, "range_over_the_methods_kJ_per_mol": 13.8, "that_range_as_percent_of_ωB97M-V's_barrier": 39, "by_ωB97M-V_it_runs": "from the separate reactants to held point 1", "its_parts_by_ωB97M-V_kJ_per_mol": {"energy_in_a_vacuum": 11.9, "the_continuum": -31.2, "zero_point_energy": 4.7, "thermal_enthalpy": 3.3, "minus_T_times_entropy": 46.4}, "the_same_rise_by_the_structures'_B3LYP-D4_kJ_per_mol": 44.1}, "rates": [{"celsius": 25, "barrier_by_ωB97M-V_kJ_per_mol": 35.1, "log10_of_the_rate_per_second_with_1_mol_per_L_of_etchant": {"ωB97M-V": 6.7, "PBE0-D3(BJ)": 6.0, "r²SCAN-D4": 6.2, "LC-ωPBE-D3(BJ)": 6.4, "CCSD(T)": 4.2, "ωB97M-V in C-PCM": 5.4}, "log10_of_the_dilute_rate_constant_from_the_separate_reactants_by_ωB97M-V_L_per_mol_s": 6.7}, {"celsius": 80, "barrier_by_ωB97M-V_kJ_per_mol": 44.4, "log10_of_the_rate_per_second_with_1_mol_per_L_of_etchant": {"ωB97M-V": 6.3, "PBE0-D3(BJ)": 5.7, "r²SCAN-D4": 5.9, "LC-ωPBE-D3(BJ)": 6.0, "CCSD(T)": 4.0, "ωB97M-V in C-PCM": 5.3}}], "other_minima": [{"point": "intermediate 2", "what": "an adduct", "molecules": "Si₃H₇ClF⁻ + H₃O⁺ + 3 H₂O", "free_energy_at_25_C_kJ_per_mol": {"ωB97M-V": 13.2, "PBE0-D3(BJ)": 19.5, "r²SCAN-D4": 15.2, "LC-ωPBE-D3(BJ)": 21.9, "CCSD(T)": 25.1, "ωB97M-V in C-PCM": 24.1}, "energy_without_thermal_terms_by_ωB97M-V_kJ_per_mol": -56.8, "centre": "Si2", "centre's_charge": 0.62, "centre's_neighbours": [{"atoms": "Si2–Cl4", "group": "Cl, which leaves", "length_ang": 2.606, "bond_order": 0.33, "charge": -0.7, "hydrogen_bonds_accepted": 0}, {"atoms": "Si2–Si1", "group": "SiH₃", "length_ang": 2.338, "bond_order": 0.98, "charge": 0.39, "angle_from_the_leaving_atom": 82}, {"atoms": "Si2–Si3", "group": "SiH₃", "length_ang": 2.339, "bond_order": 0.98, "charge": 0.38, "angle_from_the_leaving_atom": 82}, {"atoms": "Si2–F6", "group": "F", "length_ang": 1.755, "bond_order": 0.43, "charge": -0.61, "hydrogen_bonds_accepted": 1, "angle_from_the_leaving_atom": 178}, {"atoms": "Si2–H13", "group": "H", "length_ang": 1.479, "bond_order": 0.92, "charge": -0.14, "angle_from_the_leaving_atom": 83}]}], "net_reaction": {"about": "That bond's reaction with the neutral reagent, between separate molecules in the continuum with no explicit water, each at 1 mol/L but for water, which is pure. Against eight measured equilibria, ωB97M-V's net reactions are 28 kJ/mol (109%) too favourable for the four in which HF replaces a borate's OH, and 6 (47%) off on average for the rest.", "smiles": "O + [SiH3][SiH]([SiH3])Cl >> Cl + O[SiH]([SiH3])[SiH3]", "free_energy_at_25_C_kJ_per_mol": {"ωB97M-V": 16.6, "PBE0-D3(BJ)": 21.3, "r²SCAN-D4": 15.0, "LC-ωPBE-D3(BJ)": 17.7, "CCSD(T)": 18.2, "ωB97M-V in C-PCM": 10.4}, "energy_without_thermal_terms_by_ωB97M-V_kJ_per_mol": 31.0}, "other_saddles_or_held_points": {"about": "These are the structures' own B3LYP-D4 energies, with no thermal terms, above the reactants' complex. None is on the paths above.", "list": [{"between": ["the reactants' complex", "intermediate 2"], "is_a_saddle": true, "energy_kJ_per_mol": 6.6, "changing_bonds_ang": ["Si–F 2.49", "O–H 1.19", "F–H 1.15"]}, {"between": ["the reactants' complex", "an adduct"], "is_a_saddle": true, "energy_kJ_per_mol": 19.6, "changing_bonds_ang": ["Si–O 1.86", "O–H 1.22", "F–H 1.13", "F–H 1.50", "O–H 1.12", "O–H 1.32"]}, {"between": ["intermediate 2", "a side reaction's product"], "is_a_saddle": false, "energy_kJ_per_mol": 22.0, "changing_bonds_ang": ["Si–Cl 4.53"]}, {"between": ["the reactants' complex", "the products' complex"], "is_a_saddle": true, "energy_kJ_per_mol": 24.7, "changing_bonds_ang": ["Si–Cl 2.64", "Si–O 1.84", "O–H 1.06", "O–H 1.03", "F–H 1.47", "F–H 1.16", "O–H 1.45", "O–H 1.19"]}, {"between": ["the products' complex", "an adduct"], "is_a_saddle": true, "energy_kJ_per_mol": 29.7, "changing_bonds_ang": ["Si–Cl 3.25"]}]}, "starts_in_the_search": 10018, "doubts": ["Some of these results are doubtful; see the notes after them."], "series": ["Si–Cl, with H or SiH₃ on the centre, in which what changes is the number of SiH₃ groups on the centre", "SiH(SiH₃)₂–Cl with each etchant"], "structures_ang": {"the separate cluster": ["Si 1.080 1.039 1.339", "Si -0.654 0.572 -0.172", "Si -0.408 -1.462 -1.318", "Cl -2.437 0.428 0.962", "H 0.789 2.298 2.071", "H 1.196 -0.079 2.308", "H 2.358 1.181 0.593", "H -0.867 1.701 -1.113", "H -1.585 -1.696 -2.194", "H 0.826 -1.417 -2.145", "H -0.299 -2.565 -0.330"], "the reactants' complex": ["Si -2.875 -0.749 0.466", "Si -1.425 1.057 0.084", "Si -1.104 1.637 -2.168", "Cl -2.420 2.768 0.943", "O 0.051 -1.011 -0.828", "F 2.443 -0.850 2.650", "O 2.483 0.184 -1.224", "O 2.737 1.086 1.260", "O 0.664 -2.478 1.354", "H -4.193 -0.257 0.947", "H -2.308 -1.662 1.493", "H -3.085 -1.513 -0.790", "H -0.183 1.011 0.884", "H -2.042 2.728 -2.545", "H 0.287 2.112 -2.389", "H -1.357 0.469 -3.049", "H 2.380 0.897 -1.873", "H 1.599 -0.260 -1.187", "H -0.286 -1.601 -1.520", "H 2.563 -0.010 2.058", "H 2.648 0.795 0.302", "H 2.004 1.705 1.410", "H 0.264 -1.597 -0.052", "H -0.133 -2.537 1.904", "H 1.287 -1.923 1.871"], "held point 1": ["Si -1.106 -0.705 -3.104", "Si -2.135 0.598 -1.436", "Si -0.631 1.947 -0.241", "Cl -3.455 1.952 -2.412", "O 0.383 0.551 3.310", "F -1.468 -0.534 2.207", "O 2.654 -0.204 2.138", "O 2.090 -1.207 -0.373", "O -0.595 -2.028 0.003", "H 0.345 -0.845 -2.824", "H -1.728 -2.051 -3.186", "H -1.270 -0.021 -4.413", "H -3.018 -0.201 -0.556", "H -1.307 2.595 0.912", "H -0.141 3.003 -1.166", "H 0.526 1.156 0.238", "H 0.306 1.515 3.227", "H 1.241 0.306 2.854", "H -0.686 -0.062 2.668", "H 2.495 -0.525 1.218", "H 3.292 0.521 2.047", "H 2.081 -0.563 -1.099", "H 2.685 -1.913 -0.673", "H -0.895 -1.530 0.787", "H 0.336 -1.753 -0.126"], "intermediate 1": ["Si -0.830 1.626 1.370", "Si -1.928 0.453 -0.332", "Si -1.808 1.224 -2.537", "Cl -3.750 2.074 -0.041", "O -0.588 -0.919 -0.591", "F 2.280 -2.289 2.168", "O 1.831 0.021 -1.246", "O 3.083 -0.250 1.165", "O -0.328 -2.542 1.421", "H -0.623 3.037 0.950", "H 0.505 1.048 1.694", "H -1.641 1.620 2.616", "H -2.886 -0.607 0.034", "H -1.533 2.684 -2.541", "H -0.731 0.554 -3.320", "H -3.097 0.983 -3.237", "H 1.762 0.945 -1.538", "H 2.265 -0.445 -1.980", "H 0.322 -0.612 -0.860", "H 2.618 -1.418 1.744", "H 2.657 -0.128 0.277", "H 2.784 0.506 1.697", "H -0.476 -1.578 0.175", "H 0.608 -2.516 1.722", "H -0.498 -3.468 1.189"], "saddle 1": ["Si 2.654 0.968 -2.019", "Si 0.921 0.484 -0.522", "Si 1.502 -0.426 1.555", "Cl 1.663 -2.080 -1.276", "O -2.304 -1.816 0.982", "F -3.215 0.336 0.659", "O -1.342 -2.865 -1.228", "O 0.325 2.124 -0.099", "O -1.766 2.414 1.070", "H 3.924 0.342 -1.576", "H 2.327 0.501 -3.391", "H 2.877 2.442 -2.086", "H -0.358 0.026 -1.095", "H 1.343 0.600 2.628", "H 2.916 -0.877 1.575", "H 0.624 -1.572 1.913", "H -1.932 -2.201 0.125", "H -1.560 -1.781 1.606", "H -2.773 -0.651 0.803", "H -0.385 -2.624 -1.293", "H -1.753 -2.471 -2.014", "H 0.971 2.775 0.221", "H -0.727 2.276 0.507", "H -2.333 1.596 0.930", "H -1.600 2.479 2.026"], "the products' complex": ["Si -0.944 2.396 2.525", "Si 0.922 1.383 1.522", "Si 1.469 -0.638 2.600", "Cl 2.066 -1.164 -1.382", "O -1.714 -0.002 -0.807", "F -1.710 0.222 -3.379", "O -0.725 -2.310 -0.490", "O 0.506 1.110 -0.089", "O 0.405 -0.723 -3.946", "H -2.094 1.454 2.536", "H -0.606 2.758 3.927", "H -1.344 3.627 1.792", "H 2.089 2.307 1.575", "H 2.786 -1.171 2.169", "H 0.423 -1.658 2.322", "H 1.515 -0.400 4.069", "H -1.396 -0.984 -0.654", "H -0.911 0.550 -0.513", "H -1.791 0.117 -1.801", "H -0.700 -2.560 0.449", "H 0.211 -2.093 -0.723", "H -0.783 -0.206 -3.639", "H 1.082 0.458 -0.577", "H 0.296 -1.595 -4.360", "H 0.947 -0.877 -3.125"], "intermediate 2": ["Si -3.154 -0.952 -2.499", "Si -1.199 -0.396 -1.343", "Si -0.304 -1.925 0.184", "Cl -0.134 -2.049 -3.054", "O -0.209 2.193 1.196", "F -1.879 0.753 -0.205", "O 0.848 0.727 2.979", "O 1.853 2.175 -0.278", "O 2.964 0.194 1.285", "H -4.345 -0.246 -1.940", "H -3.419 -2.411 -2.399", "H -3.056 -0.584 -3.936", "H -0.269 0.570 -1.967", "H -0.623 -1.550 1.594", "H 1.178 -1.990 0.075", "H -0.857 -3.285 -0.044", "H 0.137 1.592 1.971", "H 1.630 1.829 -1.158", "H -0.913 1.679 0.714", "H 0.337 -0.083 3.138", "H 1.644 0.438 2.470", "H 0.602 2.250 0.545", "H 2.347 1.448 0.174", "H 3.872 0.316 1.605", "H 2.950 -0.694 0.891"]}, "notes_on_the_results": {"doubts": ["The highest point of the climb is held point 1, and no saddle, so the barrier is only a rough one."]}, "run_times": ["search by a learned potential (OrbMol-v2) plus a model of solvation (25 atoms): 811 s on 32 vCPUs (AMD EPYC).", "convergence of saddles, with the descents to their ends, by B3LYP-D4 in C-PCM water, in PySCF, 9 runs (25 atoms): 235 to 1,507 s each on 8 vCPUs (AMD EPYC, Intel Xeon).", "relaxation of the lowest candidates by B3LYP-D4 in C-PCM water, in PySCF, 4 runs (25 atoms): 303 to 541 s each on 8 vCPUs (AMD EPYC).", "vibrations by B3LYP-D4 in C-PCM water, in PySCF, 6 runs (25 atoms): 666 to 918 s each on 16 vCPUs (AMD EPYC, Intel Xeon).", "def2-TZVPD single points in PySCF, in four functionals in SMD water, and in ωB97M-V also in C-PCM and a vacuum, 13 runs (2 to 25 atoms): 9 to 1,105 s each on 4 vCPUs (AMD EPYC, Intel Xeon).", "search by a learned potential (OrbMol-v2) plus a model of solvation, 3 runs (11 to 14 atoms): 17 to 386 s each on 16 vCPUs (AMD EPYC, Intel Xeon).", "relaxation of the lowest candidates by B3LYP-D4 in C-PCM water, in PySCF, 5 runs (2 to 14 atoms): 16 to 144 s each on 4 vCPUs (AMD EPYC, Intel Xeon).", "vibrations by B3LYP-D4 in C-PCM water, in PySCF, 5 runs (2 to 14 atoms): 7 to 233 s each on 4 vCPUs (AMD EPYC).", "search by a learned potential (OrbMol-v2) plus a model of solvation, 2 runs (2 to 3 atoms): 9 to 10 s each on 4 vCPUs (AMD EPYC)."]}